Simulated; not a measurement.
{"formula": "Mg3Se2S", "space_group": "Cc", "property": "point defect", "of": {"defect": "Tm on Mg's site", "site": ["Mg", "4a", 0, 0.0774, 0]}, "method": {"name": "r²SCAN+rVV10 supercell at one k-point, searched from several starting structures in PBEsol, corrected for its size, and set against HSE06's band edges, with the 4f electrons of Tm held in the core, as many as Tm³⁺ has", "program": "VASP 6.6.1, with our DFT code for the band edges and the permittivity, and pydefect 0.10.1 for the correction", "known_error": "This sort of defect wasn't checked systematically, but donors' levels deeper than 0.1 eV were 0.4 eV from measured ones on average, and anion vacancies' 0.6 eV; any level at which the 4f shell of Tm gains or loses an electron is missing, and so is any charge that needs one; formation energies were 0.5 eV off for Schottky and Frenkel pairs, nearly all in halides, and a like calculation of neutral oxygen vacancies was 0.8 eV off."}, "notes": ["The 4f electrons of Tm are held in the core, so any band edge, level or trapping that they would bring is left out.", "The remaining notes are on the crystal's structure and ground state.", "The gap in r²SCAN+rVV10 is typically 20 to 30% too narrow, by our tests."], "caution": "Some of these results are doubtful; see the notes after them.", "values": {"host_band_gap_eV": 3.85, "stable_charges": [1, 0], "further_charges_may_be_stable": true, "transition_levels": [{"charges": "+1/0", "above_valence_band_eV": 3.28, "below_conduction_band_eV": 0.57, "kind": "electron localised at the defect"}], "formation_energy_with_fermi_level_at_valence_band_top_eV": {"+1": -1.78, "0": 1.5, "-1": 5.76}, "formation_energy_with_fermi_level_in_mid_gap_eV": 0.15, "growth_for_these_energies": {"favours_the_defect": "most", "chemical_potentials_from_elements_at_0_K_eV": {"Tm": -1.17, "Mg": 0.0}, "in_equilibrium_with": ["the phases into which the crystal would decompose, in its place", "elemental Mg", "solid MgS from the Materials Project", "solid Tm₅S₆ from Alexandria"]}, "unpaired_electrons_outside_4f_shells": {"+1": 0, "0": 1}, "capture_of_a_carrier": {"charge_before": 0, "captures": "hole", "zero_phonon_line_eV": 3.28, "relaxation_energy_eV": 0.85, "mean_phonon_energy_meV": 26, "huang_rhys_factor": 32.2, "classical_barrier_to_nonradiative_capture_eV": 1.72, "emission_peak_if_radiative_eV": 2.42, "emission_width_at_300_K_eV": 0.52}}, "structure": {"cell": {"a": 7.143, "b": 12.379, "c": 7.138, "beta": 109.4}, "sites": [["Mg", "4a", 0, 0.0774, 0], ["Mg", "4a", 0.0032, 0.2436, 0.5133], ["Mg", "4a", 0.0176, 0.4162, 0.0138], ["Se", "4a", 0.3811, 0.0839, 0.1337], ["Se", "4a", 0.3824, 0.2525, 0.6336], ["S", "4a", 0.3818, 0.4186, 0.1342]], "relaxed_in": "r²SCAN+rVV10", "starting_structure": "a calculated one from the Alexandria database"}, "ground_state": {"method": "r²SCAN+rVV10", "program": "our DFT code", "energy_above_hull_meV_per_atom": 39, "magnetic_order": "none"}, "notes_on_the_results": {"notes": ["Charges from +1 to −1 were calculated, in a supercell of 48 atoms whose images lie 10.9 Å apart. There, at one mean-value k-point, away from Γ, VASP relaxed 13 defect structures with PBEsol, and then, with r²SCAN+rVV10, the best at each charge that the defect held. A relaxation stops, often at its first step in the second functional, once it is predicted to gain under 4 meV more in the first or 8 meV in the second, and that gain is counted. One that runs out of steps may have up to 50 meV left. The size correction (after Kumagai and Oba) uses a static permittivity of 6.5. Of three sites it is on the one that is lowest at a charge of +1, by 0.04 and 0.04 eV in PBEsol. Its other charges were started only there, and on another site its levels may differ.", "Aligned by the mean electrostatic potential, HSE06's valence-band top lies 0.36 eV below r²SCAN+rVV10's, and its conduction-band bottom 0.03 eV above r²SCAN+rVV10's, whose gap is 3.46 eV with the supercell's settings. Unless it is said below, a deep level stays put while those edges move, so its depth changes by that edge's shift.", "At the level (+1/0) the electron is localised on a single Tm (one with 2 S and 2 Se neighbours). Its energy is taken from the orbital that it fills, in the distorted cell with that orbital empty, since r²SCAN would spread it out, and moves with the conduction-band bottom from r²SCAN to HSE06. It isn't known whether the defect can turn negative, since no starting structure put a second electron into the first one's distortion.", "At a charge of +1, it has 2 S at 2.56 Å and 2 Se at 2.66 Å, where Mg had 2 S at 2.46 Å and 2 Se at 2.57 Å. At a charge of 0 the defect has the localised electron. 57% of its orbital is on one Tm, with 7% on one Se, 4.6 Å away. The Tm's 2 bonds to S, of 2.56 Å, lengthen by 0.01 Å, and its 2 bonds to Se, of 2.66 Å, lengthen by between 0.03 and 0.15 Å. The Tm moves 0.31 Å relative to those neighbours.", "At a charge of −1 it or the atoms near it can rearrange, but the best such structure that was found misses being stable by 0.42 eV where it comes nearest: it has 2 S at 2.59 to 2.77 Å and 2 Se at 2.71 Å, where Mg had 2 S at 2.46 Å and 2 Se at 2.57 Å, and lies 0.4 Å off the site.", "The competing phases have Tm only as trivalent, so a real phase with another valence could raise the defect's least cost. These energies put the crystal 39 meV per atom above its competing phases of other formulas, so it is taken as level with them, which narrows the chemical potentials' range or fixes them.", "At a charge of 0 the defect can capture a hole from the valence-band top, which frees 3.28 eV. The atoms then move, by 5.6 amu^½ Å in mass-weighted distance, and give 0.85 eV to phonons, so the emission peaks at 2.42 eV. Of that relaxation, 0.16 eV is the correction for the cell's size, mostly for the ions' polarisation beyond it. The motion and its forces are only those within the cell. By the forces that set off that motion, the phonons' mean energy is 26 meV, and so the Huang–Rhys factor is 32. That makes the band 0.35 eV wide at half its height in the cold, and 0.52 eV at 300 K. The two states' parabolas cross 1.7 eV up, which is the classical barrier to capture without light. Any error in HSE06's gap passes into these energies. Stiff modes rule the phonons' mean energy, so the Huang–Rhys factor is a lower bound. This isn't the light of a transition within Tm's own d or f shells, which wasn't calculated. The hole is taken from its band's edge, though by this method it first traps itself in this crystal, by perhaps 0.17 eV, which would lower the zero-phonon line by as much. In our tests in GaN, this method's emission peaks were 0.15 to 0.9 eV too low.", "With the Fermi level less than 1.78 eV above the valence-band top its energy is below zero, so it would form until it had pushed the Fermi level back.", "Only the nearest neighbours are listed, so longer bonds may be left out. HSE06 often makes so wide a gap too narrow, by a few tenths of an eV or, in the widest, by over 2 eV, so levels may lie further from one edge or both than is given, and one just inside the true gap may be missed. The edges' error also passes into the formation energies of charged states, and of those with a shallow or localised carrier."]}, "run_times": {"this_property": ["Our DFT code, r²SCAN single point (12 atoms, 36 k-points): 11 s on 4 vCPUs (Intel Xeon Platinum 8488C).", "Our DFT code, r²SCAN single point (12 atoms, 135 k-points): 3 s on one H100 GPU.", "Our DFT code, r²SCAN single point with band energies, 3 runs (12 atoms): from 11 s (36 k-points, bands at 13 k-points) to 34 s (36 k-points, bands at 78 k-points) on 4 vCPUs, summing to 62 s.", "Our DFT code, HSE06 single point with band energies (12 atoms, 3×3×3 k-mesh, bands at 3 k-points): 65 s on 16 vCPUs (AMD EPYC).", "Our DFT code, r²SCAN DFPT Γ-point phonons, permittivity and Born charges with their ground state (12 atoms, 36 k-points, further k-points of its own for the field's response): 52 s on 16 vCPUs (AMD EPYC).", "pydefect, finite-size charge corrections, 18 runs: 2 to 4 s each on 4 vCPUs, summing to 48 s.", "Its runs, timed or not, include those on the perfect crystal, and any on an element, but not those behind its hull of competing phases."]}}